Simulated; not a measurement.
{"formula": "SnNb(PO4)3", "space_group": "R3c", "property": "band gap", "method": {"name": "HSE06, without phonons or spin–orbit coupling, but for the values that name the coupling", "program": "dft"}, "notes": ["The change that spin–orbit coupling makes to the gap is from HSE06 made self-consistent with it.", "Coordinates of k are in the reciprocal axes of the conventional cell."], "values": {"band_gap_eV": 4.71, "gap_type": "indirect", "valence_top_at": "Γ", "conduction_bottom_at": "zone-boundary point k = (0, 0.5, 1)", "least_direct_gap_eV": 4.75, "least_direct_gap_at": "Γ", "band_gap_with_spin_orbit_eV": 4.7, "gap_type_with_spin_orbit": "indirect, but nearly direct", "least_direct_gap_with_spin_orbit_eV": 4.72}, "structure": {"cell": {"a": 8.679, "c": 22.461}, "sites": [["Sn", "6a", 0, 0, -0.0006], ["Nb", "6a", 0, 0, 0.2125], ["P", "18b", 0.0028, 0.2862, 0.1044], ["O", "18b", 0.0368, 0.2013, 0.7609], ["O", "18b", 0.0392, 0.209, 0.0493], ["O", "18b", 0.1575, 0.4716, 0.1132], ["O", "18b", 0.1666, 0.4689, 0.8259]], "relaxed_in": "r²SCAN", "starting_structure": "a calculated one from the Materials Project"}, "ground_state": {"method": "r²SCAN", "program": "dft", "energy_above_hull_meV_per_atom": 0, "band_gap_eV": 3.6, "band_gap_with_spin_orbit_eV": 3.59, "magnetic_order": "none"}, "notes_on_the_results": {"on_the_method": {"known_error": "In our tests on 35 oxides of early transition metals to which it gave over 4 eV, HSE06's gap was always wider than the measured one, mostly an edge of absorption, by 1.0 eV on average."}}, "run_times": {"this_property": ["HSE06 single point with band energies (34 atoms, 16 k-points, bands at 2 k-points): 58 s on 16 vCPUs (AMD EPYC).", "HSE06 single point (34 atoms, 2×2×2 k-mesh): 16 s on 16 vCPUs (AMD EPYC).", "HSE06+SOC single point (34 atoms, 2×2×2 k-mesh): 97 s on 16 vCPUs (AMD EPYC).", "Together these used 46 vCPU-minutes."]}}